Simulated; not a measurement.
{"fragment": "H", "formula": "H", "covered_by": "O*, 9 in the cell, or 7.2 a nm²", "face": "tetragonal WSi₂(112)", "about": "Part of a network of reactions for the thermal atomic layer deposition of WSi2 on itself. The slab was cut from the crystal at rev-vdW-DF2's lattice (a = 3.226, c = 7.858 Å), and is 8.4 Å thick, with its lowest 57% of atoms held and Si outermost. In rev-vdW-DF2 it had the lowest surface energy of 19 endings of 9 low-index faces that aren't polar, each in its smallest cell, at chemical potentials midway between those of the film's equilibria with its two neighbouring solids. In rev-vdW-DF2's tests of this slab with Cl, CO and an adatom, a finer k-mesh than the energies' moved an energy of adsorption by up to 0.005 eV (0.3%), a wider cell (where the site was the same) by 0.04 eV (2.4%), and more held layers by 0.09 eV (5.5%), where the percentages are of those energies' mean size. Its outer atoms shift off their symmetric places, in patterns that lie within 0.02 eV a cell of one another. The film is taken to be this form of the crystal, though it may grow in another, or be amorphous.", "method": "Plane-wave PAW DFT in our DFT code. rev-vdW-DF2 made the structures and vibrations, from starts that learned potentials proposed, and r²SCAN+rVV10, optB88-vdW and RPBE are single points on those structures. optB88-vdW is close kin to rev-vdW-DF2, so their agreement shows little. RPBE has no dispersion, so it binds large fragments too weakly, to the slab and to each other. A star marks what is adsorbed. Energies are electronic, with no zero-point energy unless they say so. PET-MAD ran with D3 dispersion. The slab is W24Si60, with its lowest 48 atoms held, in a cell of 1.24 nm² by 22.5 Å, with a dipole correction. Its k-mesh is 2×2 shifted for structures and 3×3 for energies, which are extrapolated from a Gaussian smearing of 0.2 eV. Each energy had a search for lower electronic states. rev-vdW-DF2's also tested for a magnet, and the other methods have spin only where it found one. In a bond or a structure the slab's atoms are marked (s) and the layer's (l), and z is from the slab's highest atom under the layer alone. Atoms count as bonded within 1.22 times the sum of their covalent radii plus 0.1 Å, and hollows of different stacking aren't told apart. Wavenumbers are with the slab held still, so by the reduced mass the stretch of a bond to one of its atoms is too low, by up to about half where that atom is much the lighter. The layer is held still too, so the stretch of a heavy atom's bond to one of its light atoms can be several times too low. The layer's copies are spectators, and whatever the equation names is added to them. Every structure has that same count, which stay whole on the slab but are arranged anew, and its energy is taken against the layer alone, as its own search arranged it, which needn't be the lowest way. What is added can squeeze the spectators into the rest of a small cell, which can cost more than on a wide face at this coverage. Only a metal atom that is added, bare or in a complex, may bond to spectators, and not if one of its ligands is their like. Any other bond to one counts as another species, and so as another step. Whether such a layer would form, or last at a process's temperature, isn't tested here.", "the_layer_alone_in_rev-vdW-DF2": {"copies_by_their_bonds": {"O to 2 Si": 5, "O to 2 Si and 1 W": 4}, "it_rebuilds_the_face": "It moves atoms of the slab by up to about 1.3 Å."}, "known_errors": ["Against 9 binding energies of H, O and small molecules on Ru, Rh and Ir, derived from measurements, the mean absolute error was 0.33 eV (29% of the mean size) in rev-vdW-DF2, 0.49 (43%) in r²SCAN+rVV10, 0.33 (29%) in optB88-vdW and 0.29 (25%) in RPBE. In rev-vdW-DF2, all of them were too strong. RPBE's error is mostly that of NH₃ and two alkanes, which it binds too weakly or not at all. In rev-vdW-DF2, 7 differences between them of over 0.2 eV (0.61 on average) were 25% off, and 100% had the right sign. So rev-vdW-DF2 missed our pass mark (0.2 eV and 25%, with differences under 50% off and 85% right in sign). Trends between faces are barely tested. No measured case had a halogen, a precursor or a large ligand, or was on Mo or a compound.", "That check is of clean faces. Among spectators only two values were checked, water's binding among O on Ru and CO's barrier to burning among O on Rh (with 0.44 of a layer, against the measured 0.5), and the mean absolute error was 0.18 eV (20% of the mean size) in rev-vdW-DF2, 0.33 (37%) in r²SCAN+rVV10, 0.18 (21%) in optB88-vdW and 0.27 (30%) in RPBE. These are too few for a pass.", "A lower arrangement may exist. A fragment that is no step's reactant has seldom had such a start.", "Of 161 random states and tops on covered faces, a search twice as long from another seed found one lower by over 0.1 eV for 29 (18%), by 1.12 eV at most, and only a higher one for 25. It found one for 1 of the 2 that had none.", "In 14 random cases with no spin in the narrower cells, VASP's r²SCAN+rVV10 gave the saddles' heights over their two ends within 0.008 eV of this program's on average (1.0% of their mean size), and 0.04 eV at worst."], "search": "The learned potential PET-MAD relaxed 124 starts, and then 128 changes to the lowest. Some were set aside, as one of the slab's atoms left its site (13 starts); it bonded to a spectator (4 starts). Another learned potential relaxed the lowest again. DFT relaxed 2 of the proposed structures.", "reaction": "0.5 H2(g) → H*", "its_energy_eV": {"covered": {"rev-vdW-DF2": -0.48, "r²SCAN+rVV10": -0.54, "optB88-vdW": -0.52, "RPBE": -0.36, "range": "0.18 eV, 38% of their mean size (0.06 eV without RPBE)", "signs": "agree"}, "clean": {"rev-vdW-DF2": -0.57, "r²SCAN+rVV10": -0.68, "optB88-vdW": -0.58, "RPBE": -0.52}}, "rise_from_the_clean_face_eV": {"rev-vdW-DF2": 0.09, "r²SCAN+rVV10": 0.15, "optB88-vdW": 0.06, "RPBE": 0.16, "range": "0.10 eV, 87% of their mean size (0.09 eV without RPBE)", "signs": "agree"}, "in_rev-vdW-DF2": {"bonded": "H to 1 Si", "bonded_on_the_clean_face": "H to 1 Si", "bonds_to_the_slab_Å": {"H1–Si(s)": [1.5]}, "bader_charge_e": -0.6, "work_function_eV": {"the_layer_alone": 5.2, "with_it": 5.31}, "wavenumbers_cm-1": "536 753 2071", "to_the_nearest_spectators_Å": ["H1–O(l) 2.49", "H1–O(l) 2.63", "H1–O(l) 3.70"], "structure_Å": "H1 0.00 0.00 1.12; Si(s) -0.30 0.34 -0.30; O(l) -2.07 0.20 -0.24; O(l) 1.46 -2.01 0.25; O(l) 2.94 1.85 -0.14"}, "notes_on_the_results": {"doubts": ["H*, with the layer, moves an atom of the slab by about 1.52 Å, so it doesn't simply lie on the face as that was cut."]}, "run_times": ["a search for a fragment's layers with the learned potential PET-MAD (113 atoms): 4,256 s on 16 vCPUs (AMD EPYC).", "anneals by molecular dynamics, and relaxations with a learned potential, and not DFT (93 atoms): 130 s on one shared H100.", "relaxations with a learned potential, and not DFT, 2 runs (93 to 94 atoms): 1 to 2 s each on one shared H100.", "rev-vdW-DF2 relaxation of a slab in our DFT code, 7 runs (93 to 94 atoms): 65 to 134 s each on 16 vCPUs (AMD EPYC, Intel Xeon).", "rev-vdW-DF2 single point on a slab in our DFT code, with a search for lower electronic states, 6 runs (93 to 94 atoms): 16 to 422 s each on 16 vCPUs (AMD EPYC, Intel Xeon).", "a search for a fragment's poses with the learned potential PET-MAD (85 atoms): 98 s on 16 vCPUs (AMD EPYC).", "a search for a fragment's poses among spectators with the learned potential PET-MAD (94 atoms): 761 s on 16 vCPUs (AMD EPYC).", "r²SCAN+rVV10 single point on a slab in our DFT code, with a search for lower electronic states, 3 runs (93 to 94 atoms): 102 to 139 s each on 16 vCPUs (AMD EPYC).", "optB88-vdW single point on a slab in our DFT code, with a search for lower electronic states, 3 runs (93 to 94 atoms): 34 to 92 s each on 16 vCPUs (AMD EPYC, Intel Xeon).", "RPBE single point on a slab in our DFT code, with a search for lower electronic states, 3 runs (93 to 94 atoms): 23 to 59 s each on 16 vCPUs (AMD EPYC, Intel Xeon).", "rev-vdW-DF2 force constants of an adsorbate by finite differences in our DFT code (94 atoms): 60 s on 16 vCPUs (AMD EPYC)."]}